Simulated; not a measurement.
{"formula": "EuMg3Ge3", "space_group": "Cmcm", "property": "relaxed structure and formation energy", "method": {"name": "r²SCAN", "program": "dft", "known_error": "On alloys and other crystals with few anions or none in our tests, it missed measured formation enthalpies by 0.05 eV per atom and volumes by 1.5% on average. Its competing phases and elements may have used one too. Put on one zero, their energies agreed within 0.13 meV per atom in nine of ten, but about one magnetic run in fifty ended in another state."}, "notes": ["A learned potential took the relaxation's first steps, and DFT finished it. No distortion of lower symmetry was looked for, except any that an order of spins or orbitals brings, so the crystal may be unstable against one.", "The hull is built from a list of measured and predicted phases of these elements, in the same method. Most of those were relaxed by a learned potential and then loosely by DFT, which in a few left the potential's cell as it was.", "The states at the Fermi level are averaged over about 0.1 eV.", "A label such as Mg1 counts that element's sites, in the structure's order.", "Our list of phases has no other structure of this formula, so none was compared.", "r²SCAN puts Eu's filled 4f levels too high, which narrows the gap of a compound of divalent Eu or closes it, and its volume can be 5% too small.", "r²SCAN can choose the wrong magnetic order in a metal."], "structure": {"cell": {"a": 4.484, "b": 30.785, "c": 4.531}, "sites": [["Eu", "4c", 0, 0.0551, 0.25], ["Mg", "4c", 0, 0.6462, 0.25], ["Mg", "4c", 0, 0.7499, 0.25], ["Mg", "4c", 0, 0.8531, 0.25], ["Ge", "4c", 0, 0.1984, 0.25], ["Ge", "4c", 0, 0.4025, 0.25], ["Ge", "4c", 0, 0.4823, 0.25]], "relaxed_in": "r²SCAN", "before_relaxation": {"source": "a calculated one from the Materials Project", "space_group": "Cmcm", "cell": {"a": 4.486, "b": 30.933, "c": 4.611}, "sites": [["Eu", "4c", 0, 0.056, 0.25], ["Mg", "4c", 0, 0.6459, 0.25], ["Mg", "4c", 0, 0.7495, 0.25], ["Mg", "4c", 0, 0.8525, 0.25], ["Ge", "4c", 0, 0.1988, 0.25], ["Ge", "4c", 0, 0.4029, 0.25], ["Ge", "4c", 0, 0.4838, 0.25]]}}, "values": {"formation_energy_eV_per_atom": -0.466, "energy_above_hull_meV_per_atom": 10, "cohesive_energy_eV_per_atom": 3.17, "band_gap_eV": 0.0, "states_at_fermi_level_per_eV_per_atom": 0.18, "unenhanced_sommerfeld_coefficient_mJ_per_K2_per_mol_of_atoms": 0.43, "density_g_per_cm3": 4.7, "volume_Å3_per_atom": 22.34, "magnetic_order": "antiferromagnetic", "kind_of_order_is_decided_in_this_method": true, "net_moment_μB_per_formula_unit": 0.0, "dimensions_of_bonding": 3, "is_polar": false, "nearest_neighbours_Å": {"Ge–Ge": 2.46, "Mg–Ge": 2.71, "Eu–Ge": 3.17}, "neighbours": {"Eu": "10 Ge (2 at 3.17, 4 at 3.39 and 4 at 3.44 Å) and 4 Mg (2 at 3.59 and 2 at 3.62 Å)", "Mg1 and Mg3": "4 Ge at 2.71 to 2.76 Å, 5 Mg at 3.18 to 3.19 Å and 2 Eu at 3.59 to 3.62 Å", "Mg2": "4 Ge (2 at 2.75 and 2 at 2.77 Å) and 6 Mg (1 at 3.18 and 5 at 3.19 Å)", "Ge1": "8 Mg (2 at 2.75, 4 at 2.76 and 2 at 2.77 Å) [cube]", "Ge2": "1 Ge at 2.46 Å, 4 Mg (2 at 2.71 and 2 at 2.72 Å) and 4 Eu at 3.44 Å", "Ge3": "3 Ge (1 at 2.46 and 2 at 2.51 Å) and 6 Eu (2 at 3.17 and 4 at 3.39 Å)"}, "lowest_mixture_of_other_formulas": [{"formula": "Mg2Ge", "space_group": "Fm-3m", "share_of_atoms": 0.584, "formation_energy_eV_per_atom": -0.351, "structure_is_from": "the Materials Project"}, {"formula": "Eu3Ge5", "space_group": "Cmcm", "share_of_atoms": 0.312, "formation_energy_eV_per_atom": -0.666, "structure_is_from": "the Materials Project"}, {"formula": "Eu2Mg3Ge3", "space_group": "C2/m", "share_of_atoms": 0.104, "formation_energy_eV_per_atom": -0.605, "structure_is_by_analogy": true}], "energy_above_that_mixture_meV_per_atom": 10}, "notes_on_the_results": {"notes": ["The formation energy is relative to distorted bcc Eu (antiferromagnetic in r²SCAN), hcp Mg and diamond Ge.", "The relaxed crystal is itself among the listed phases, one from the Materials Project, and the Materials Project or the COD lists a sample in its space group.", "It has no gap, as the valence and conduction bands overlap, by at least 0.64 eV."]}, "run_times": {"relaxation_and_ground_state": ["r²SCAN single point (14 atoms, 30 k-points, spin-polarised): 23 s on 4 vCPUs (AMD EPYC).", "r²SCAN single point, 13 runs (spin-polarised): from 12 s (14 atoms, 140 k-points, light settings) to 48 s (14 atoms, 432 k-points) on 16 vCPUs, summing to 5.1 min.", "r²SCAN relaxation (14 atoms, 140 k-points, spin-polarised, 5 steps): 29 s on 16 vCPUs (AMD EPYC).", "r²SCAN single point with band energies, 3 runs (14 atoms, 432 k-points, spin-polarised): from 57 s (bands at 15 k-points) to 4.1 min (bands at 166 k-points) on 16 vCPUs (AMD EPYC), summing to 6.2 min.", "Together these used 3.2 vCPU-hours."]}}